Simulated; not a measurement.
{"series": "Ions by the loss of OH from Ti(NMe2)ₙ(OH), in the gas", "what_changes": "the number of NMe2 ligands, n", "about": "These values are gathered from the members' own records, and the series may have further members that aren't given here. A pair of members is compared in the methods that have both. The methods disagree on it if two put it in opposite orders, each by more than any stated margin, and it's otherwise too close to tell if one is within that margin. Signs are counted likewise. A percentage is null where the mean size is within the margin. Agreement between methods doesn't show that they're right.", "quantities": [{"quantity": "the threshold at 0 K of dissociative attachment, with the electron on what is lost, in eV", "methods_and_checks": ["A threshold is the least energy that an electron has to bring for the parts at rest, with no barrier or resonance calculated, and a negative one means that the step gives out energy. Single points in PySCF, in a triple-zeta basis with diffuse functions (quadruple zeta for CCSD(T)), on ωB97X-D3(BJ) structures, with a shared spin–orbit shift and, unless the value is vertical, zero-point energy. A member may never have been made. Each ion has the lowest form that any start reached. Other isomers weren't searched for, and may lie lower. Thresholds of attachment aren't checked against measurements."], "members": [{"member": "e⁻ + Ti(OH) → Ti + OH⁻", "note": "The methods disagree on the spin of Ti: the quintet is lower in r²SCAN-D4, by up to 0.37 eV. The relaxed Ti is taken as the triplet in every method. The doublet of Ti(OH) lies too close to its quartet to be sure of its spin.", "ωB97M-V": 2.66, "PBE0-D3(BJ)": 3.12, "r²SCAN-D4": 3.53, "B2GP-PLYP-D3(BJ)": 2.62, "CCSD(T)": 2.59}, {"member": "e⁻ + Ti(NMe2)(OH) → Ti(NMe2) + OH⁻", "note": "The doublet of Ti(NMe2) lies too close to its quartet to be sure of its spin.", "ωB97M-V": 3.52, "PBE0-D3(BJ)": 3.51, "r²SCAN-D4": 3.59, "B2GP-PLYP-D3(BJ)": 3.57, "CCSD(T)": 3.67}, {"member": "e⁻ + Ti(NMe2)2(OH) → Ti(NMe2)2 + OH⁻", "ωB97M-V": 3.57, "PBE0-D3(BJ)": 3.52, "r²SCAN-D4": 3.56, "B2GP-PLYP-D3(BJ)": 3.57}], "agreement": {"margin": 0.05, "all methods": {"on_each_member's_sign": {"agree": 3, "disagree": 0}, "on_each_pair's_order": {"agree": 1, "disagree": 0, "too_close_to_tell": 2}}, "PBE0-D3(BJ) against ωB97M-V": {"on_each_member's_sign": {"agree": 3, "disagree": 0}, "on_each_pair's_order": {"agree": 2, "disagree": 0, "too_close_to_tell": 1}, "mean_difference": 0.133, "mean_absolute_difference_as_percent_of_the_mean_size": 5.3, "mean_absolute_difference_in_changes_between_members_as_percent_of_their_mean_size": 56.0}, "r²SCAN-D4 against ωB97M-V": {"on_each_member's_sign": {"agree": 3, "disagree": 0}, "on_each_pair's_order": {"agree": 1, "disagree": 0, "too_close_to_tell": 2}, "mean_difference": 0.31, "mean_absolute_difference_as_percent_of_the_mean_size": 9.7, "mean_absolute_difference_in_changes_between_members_as_percent_of_their_mean_size": 96.7}, "B2GP-PLYP-D3(BJ) against ωB97M-V": {"on_each_member's_sign": {"agree": 3, "disagree": 0}, "on_each_pair's_order": {"agree": 2, "disagree": 0, "too_close_to_tell": 1}, "mean_difference": 0.00333, "mean_absolute_difference_as_percent_of_the_mean_size": 0.9, "mean_absolute_difference_in_changes_between_members_as_percent_of_their_mean_size": 9.9}, "CCSD(T) against ωB97M-V": {"on_each_member's_sign": {"agree": 2, "disagree": 0}, "on_each_pair's_order": {"agree": 1, "disagree": 0}, "mean_difference": 0.04, "mean_absolute_difference_as_percent_of_the_mean_size": 3.6, "mean_absolute_difference_in_changes_between_members_as_percent_of_their_mean_size": 25.6}}}, {"quantity": "the threshold at 0 K of dissociative ionisation, in eV", "methods_and_checks": ["A threshold is the least energy that an electron has to bring for the parts at rest, with no barrier or resonance calculated, and a negative one means that the step gives out energy. Single points in PySCF, in a triple-zeta basis with diffuse functions (quadruple zeta for CCSD(T)), on ωB97X-D3(BJ) structures, with a shared spin–orbit shift and, unless the value is vertical, zero-point energy. A member may never have been made. Each ion has the lowest form that any start reached. Other isomers weren't searched for, and may lie lower. The check that follows covers only the members that are marked as within it. On 16 measured thresholds of dissociative ionisation (of halomethanes, three hydrides and three carbonyls), ωB97M-V is off by a mean of 0.25 eV (2.1%), which passes the limit of 3% that was set beforehand, as do its trends."], "members": [{"member": "e⁻ + Ti(OH) → Ti⁺ + OH + 2 e⁻", "note": "ωB97M-V is 0.48 eV from CCSD(T) for this value, so the main value is unsure. The doublet of Ti(OH) lies too close to its quartet to be sure of its spin.", "ωB97M-V": 10.97, "PBE0-D3(BJ)": 11.12, "r²SCAN-D4": 11.25, "B2GP-PLYP-D3(BJ)": 11.17, "CCSD(T)": 11.45}, {"member": "e⁻ + Ti(NMe2)(OH) → Ti(NMe2)⁺ + OH + 2 e⁻", "note": "In B2GP-PLYP-D3(BJ), Ti(NMe2)⁺ slid away from the electronic state that it started in.", "ωB97M-V": 11.03, "PBE0-D3(BJ)": 10.99, "r²SCAN-D4": 11.06, "B2GP-PLYP-D3(BJ)": 11.2, "CCSD(T)": 11.36}, {"member": "e⁻ + Ti(NMe2)2(OH) → Ti(NMe2)2⁺ + OH + 2 e⁻", "ωB97M-V": 10.98, "PBE0-D3(BJ)": 10.83, "r²SCAN-D4": 10.95, "B2GP-PLYP-D3(BJ)": 10.97}], "agreement": {"margin": 0.05, "all methods": {"on_each_member's_sign": {"agree": 3, "disagree": 0}, "on_each_pair's_order": {"agree": 0, "disagree": 1, "too_close_to_tell": 2}}, "PBE0-D3(BJ) against ωB97M-V": {"on_each_member's_sign": {"agree": 3, "disagree": 0}, "on_each_pair's_order": {"agree": 0, "disagree": 1, "too_close_to_tell": 2}, "mean_difference": -0.0133, "mean_absolute_difference_as_percent_of_the_mean_size": 1.0, "mean_absolute_difference_in_changes_between_members_as_percent_of_their_mean_size": null}, "r²SCAN-D4 against ωB97M-V": {"on_each_member's_sign": {"agree": 3, "disagree": 0}, "on_each_pair's_order": {"agree": 0, "disagree": 1, "too_close_to_tell": 2}, "mean_difference": 0.0933, "mean_absolute_difference_as_percent_of_the_mean_size": 1.0, "mean_absolute_difference_in_changes_between_members_as_percent_of_their_mean_size": null}, "B2GP-PLYP-D3(BJ) against ωB97M-V": {"on_each_member's_sign": {"agree": 3, "disagree": 0}, "on_each_pair's_order": {"agree": 0, "disagree": 0, "too_close_to_tell": 3}, "mean_difference": 0.12, "mean_absolute_difference_as_percent_of_the_mean_size": 1.2, "mean_absolute_difference_in_changes_between_members_as_percent_of_their_mean_size": null}, "CCSD(T) against ωB97M-V": {"on_each_member's_sign": {"agree": 2, "disagree": 0}, "on_each_pair's_order": {"agree": 0, "disagree": 1}, "mean_difference": 0.405, "mean_absolute_difference_as_percent_of_the_mean_size": 3.7, "mean_absolute_difference_in_changes_between_members_as_percent_of_their_mean_size": 250.0}}}, {"quantity": "the threshold at 0 K of dissociative attachment, with the electron on what remains, in eV", "methods_and_checks": ["A threshold is the least energy that an electron has to bring for the parts at rest, with no barrier or resonance calculated, and a negative one means that the step gives out energy. Single points in PySCF, in a triple-zeta basis with diffuse functions (quadruple zeta for CCSD(T)), on ωB97X-D3(BJ) structures, with a shared spin–orbit shift and, unless the value is vertical, zero-point energy. A member may never have been made. Each ion has the lowest form that any start reached. Other isomers weren't searched for, and may lie lower. Thresholds of attachment aren't checked against measurements."], "members": [{"member": "e⁻ + Ti(OH) → Ti⁻ + OH", "note": "The doublet of Ti(OH) lies too close to its quartet to be sure of its spin.", "ωB97M-V": 4.31, "PBE0-D3(BJ)": 4.31, "r²SCAN-D4": 4.31, "B2GP-PLYP-D3(BJ)": 4.47, "CCSD(T)": 4.46}, {"member": "e⁻ + Ti(NMe2)(OH) → Ti(NMe2)⁻ + OH", "ωB97M-V": 4.45, "PBE0-D3(BJ)": 4.53, "r²SCAN-D4": 4.72, "B2GP-PLYP-D3(BJ)": 4.63, "CCSD(T)": 4.58}, {"member": "e⁻ + Ti(NMe2)2(OH) → Ti(NMe2)2⁻ + OH", "note": "In the reference determinant of B2GP-PLYP-D3(BJ), Ti(NMe2)2⁻ is a mixture of spins (⟨S²⟩ is 1.41, against 0.75 for a pure doublet), which makes B2GP-PLYP-D3(BJ) less sure.", "ωB97M-V": 4.88, "PBE0-D3(BJ)": 4.85, "r²SCAN-D4": 4.99, "B2GP-PLYP-D3(BJ)": 5.14}], "agreement": {"margin": 0.05, "all methods": {"on_each_member's_sign": {"agree": 3, "disagree": 0}, "on_each_pair's_order": {"agree": 3, "disagree": 0}}, "PBE0-D3(BJ) against ωB97M-V": {"on_each_member's_sign": {"agree": 3, "disagree": 0}, "on_each_pair's_order": {"agree": 3, "disagree": 0}, "mean_difference": 0.0167, "mean_absolute_difference_as_percent_of_the_mean_size": 0.8, "mean_absolute_difference_in_changes_between_members_as_percent_of_their_mean_size": 19.3}, "r²SCAN-D4 against ωB97M-V": {"on_each_member's_sign": {"agree": 3, "disagree": 0}, "on_each_pair's_order": {"agree": 3, "disagree": 0}, "mean_difference": 0.127, "mean_absolute_difference_as_percent_of_the_mean_size": 2.8, "mean_absolute_difference_in_changes_between_members_as_percent_of_their_mean_size": 47.4}, "B2GP-PLYP-D3(BJ) against ωB97M-V": {"on_each_member's_sign": {"agree": 3, "disagree": 0}, "on_each_pair's_order": {"agree": 3, "disagree": 0}, "mean_difference": 0.2, "mean_absolute_difference_as_percent_of_the_mean_size": 4.4, "mean_absolute_difference_in_changes_between_members_as_percent_of_their_mean_size": 17.5}, "CCSD(T) against ωB97M-V": {"on_each_member's_sign": {"agree": 2, "disagree": 0}, "on_each_pair's_order": {"agree": 1, "disagree": 0}, "mean_difference": 0.14, "mean_absolute_difference_as_percent_of_the_mean_size": 3.2, "mean_absolute_difference_in_changes_between_members_as_percent_of_their_mean_size": 14.3}}}]}